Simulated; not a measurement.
{"material": "amorphous SiO₂/largely crystalline HfO₂ with an oxide layer of Pb", "family": "dipole layers between amorphous silica and largely crystalline hafnia", "design": {"dopant": "Pb", "codopant": null, "share": 50}, "added_cations_1e14_per_cm2": {"Pb": 7.26}, "method": "Learned potentials made this structure. NEP89 quenched the two films, and PET-MAD relaxed them, and then, with every mass set to 25 u, melted the middle of the stack at 5000 K, held it at 3200 K for 4.5 ps, cooled it to 1400 K in 9 ps and then to 100 K, and relaxed it. r²SCAN at 500 eV (PAW, Γ point, dipole correction) then relaxed it for up to 12 steps, towards 0.12 eV/Å. Atoms tagged 0 stayed where the potentials put them, and those tagged 2 moved as one body. The undoped stacks' and crystalline oxides' values were calculated beforehand in the DFT code, with the same PAW files. A threshold shift is the vacuum step of a blank, which is the same stack with a layer of HfO₂, less this stack's.", "check_against_measurements": "This method missed its check: for six elements, differences between mean shifts were 0.32 V off, where 0.25 was allowed and predicting no change gives 0.44. That supports a large change's direction, and not its size. The other quantities are unchecked. No measured shift was compared for Pb.", "limits": "There is no silicon channel, gate metal or fixed charge, and the layer was put at the interface by hand. The potentials have no explicit long-range electrostatics. PET-MAD's energies favour large dipoles more than r²SCAN's do, so it probably exaggerates differences between layers. The slab's free faces can set its gap. The melt's height is fixed by an assumed volume for each oxide, which the added thickness mostly repeats.", "note": "This is one small glass. Its step scatters from glass to glass by 0.6 to 1.2 V, depending on the layer, so only the mean of many is a prediction. A state's shares are as the DFT code divides it among the atoms, and another division would give other shares.", "zero_of_the_shifts": "The blank only adds HfO₂ to HfO₂, which should shift nothing, yet its vacuum step lies 0.26 ± 0.05 V from that of the stack with no layer, for an unknown cause. So the zero of these shifts is unsure by about that much, and those from the blank were mostly more negative than the measured ones.", "threshold_shift_of_all_cells_V": {"mean": -0.876, "standard_error": 0.071, "cells": 128, "mean_from_the_stack_with_no_layer": -0.611}, "r2SCAN": {"vacuum_step_hafnia_less_silica_eV": -1.198, "slab_gap_eV": 2.783, "highest_filled_state_shares": {"O": 0.67, "Si": 0.01, "Hf": 0.04, "Pb": 0.28}, "lowest_empty_state_shares": {"O": 0.38, "Si": 0.01, "Hf": 0.07, "Pb": 0.54}, "threshold_shift_V": -0.296, "largest_force_left_eV_per_angstrom": 0.077, "dopants": {"Pb": {"effective_coordination_number": 3.12, "oxygen_bond_angstrom": 2.337, "share_of_its_oxygens_on_Si": 0.42, "share_of_its_oxygens_on_Hf": 0.63}}, "Si_O_Si_bridges": 43, "oxygens_on_one_Si": 11, "O_O_bonds": 0}, "HSE06_on_that_structure": {"vacuum_step_hafnia_less_silica_eV": -1.275, "slab_gap_eV": 3.424}, "structure_from_the_learned_potentials": {"cell_angstrom": [10.5, 10.5, 30.0], "elements": "O Si Si O O Si Si O O Si O O Si O O O O O Si O O O O O O O O O Si O O Si O O O Si Si O O O Si O O O Si O O Si O O Si Si Si O Si O O O O Si O O Si Si Si O Si Si O O O O Hf Hf O Hf Hf O O O Hf Hf O O O O O O O O O O Hf O O O Hf Hf Hf O O O O O O Hf O Hf O O O O O O O O O Hf Hf Hf O O O Hf O O O Hf O O Hf Hf Hf O O Hf O O Hf O O Hf O Hf Pb O Pb Pb Pb Pb O Pb O Pb O Pb O O O O", "tags": "1000101111101001001100001010101011101111000010000101110001101010001001101211121122121222121222211212211122211212112222212111111212112122221111221111111111111111", "positions_angstrom": [[10.148, 10.386, 10.275], [2.773, 7.508, 6.308], [5.548, 6.995, 7.112], [3.584, 1.217, 8.053], [2.067, 1.54, 10.215], [3.217, 6.475, 8.818], [0.054, 4.947, 10.783], [5.136, 0.853, 15.121], [3.989, 10.271, 10.189], [3.985, 9.294, 11.479], [8.406, 2.535, 9.385], [2.497, 7.604, 7.907], [4.997, 9.984, 14.259], [8.548, 8.969, 6.15], [0.393, 4.509, 6.886], [1.864, 8.46, 17.043], [6.854, 7.806, 7.624], [10.115, 5.268, 9.249], [3.554, 1.261, 9.661], [1.978, 1.957, 12.857], [9.142, 8.653, 8.72], [6.147, 5.694, 6.35], [2.276, 0.732, 5.92], [8.913, 0.657, 7.687], [1.176, 3.82, 11.023], [10.33, 0.14, 5.543], [10.185, 1.801, 11.579], [8.212, 4.478, 7.594], [1.248, 2.214, 11.461], [4.796, 1.503, 5.77], [9.129, 4.365, 11.416], [2.027, 4.667, 6.84], [2.896, 6.711, 10.397], [8.666, 10.179, 12.538], [4.576, 2.459, 10.126], [0.05, 9.358, 9.14], [5.356, 3.845, 9.828], [3.829, 9.043, 14.878], [4.947, 7.944, 11.224], [0.573, 6.266, 11.604], [6.69, 4.342, 7.051], [7.545, 0.778, 5.426], [4.416, 7.71, 6.156], [2.776, 3.269, 6.43], [9.009, 0.638, 11.237], [5.593, 3.934, 8.193], [2.401, 5.958, 5.872], [9.656, 5.201, 7.702], [9.346, 6.672, 7.091], [7.877, 1.995, 11.94], [8.824, 0.057, 6.155], [4.211, 6.427, 11.386], [0.296, 7.951, 17.131], [0.876, 8.234, 9.938], [1.202, 10.078, 6.248], [2.55, 5.073, 8.328], [4.798, 6.534, 8.472], [10.181, 8.459, 15.68], [4.648, 5.099, 10.556], [6.364, 1.635, 6.184], [6.732, 3.966, 10.661], [6.475, 1.238, 7.766], [8.114, 3.184, 10.856], [3.366, 1.736, 6.537], [7.773, 1.135, 8.749], [0.888, 9.844, 7.838], [1.166, 7.859, 11.462], [8.456, 7.984, 7.416], [6.737, 3.186, 5.938], [2.546, 8.665, 11.921], [7.702, 0.266, 10.111], [1.851, 8.677, 5.654], [3.037, 9.544, 18.497], [4.538, 2.174, 24.148], [6.191, 7.385, 20.431], [8.04, 3.445, 20.449], [0.754, 8.512, 20.425], [2.786, 1.026, 24.572], [1.355, 6.74, 19.72], [3.977, 3.032, 18.738], [2.784, 10.091, 23.044], [6.29, 10.09, 23.043], [8.588, 6.483, 13.802], [4.537, 3.427, 22.566], [9.385, 7.23, 20.348], [6.289, 8.717, 24.513], [9.787, 8.716, 24.524], [8.048, 8.679, 22.561], [10.411, 6.39, 17.32], [2.785, 6.278, 24.573], [8.505, 4.339, 18.612], [4.537, 0.702, 22.757], [9.785, 4.836, 23.049], [8.037, 5.955, 22.753], [6.288, 1.025, 24.571], [10.156, 8.747, 18.374], [6.544, 0.715, 19.294], [4.537, 7.424, 24.144], [4.433, 1.742, 16.972], [1.029, 8.678, 22.561], [8.039, 3.429, 22.564], [6.452, 10.049, 20.959], [4.14, 6.13, 12.928], [6.199, 2.263, 20.502], [1.036, 0.706, 22.755], [2.784, 4.838, 23.051], [4.536, 5.952, 22.758], [9.788, 0.24, 18.875], [2.831, 0.501, 16.958], [6.288, 3.466, 24.519], [4.045, 7.798, 18.666], [8.039, 0.705, 22.752], [8.578, 1.675, 19.7], [0.737, 3.412, 15.501], [1.036, 3.427, 22.568], [2.783, 8.718, 24.512], [6.287, 6.277, 24.571], [8.039, 2.172, 24.146], [6.287, 4.839, 23.048], [4.698, 3.628, 20.486], [4.538, 8.677, 22.561], [8.325, 3.875, 15.823], [6.531, 9.364, 14.151], [4.232, 7.321, 20.54], [6.359, 4.692, 20.847], [7.888, 9.765, 18.8], [2.848, 8.925, 20.652], [8.039, 7.424, 24.144], [3.555, 5.309, 20.586], [9.783, 3.464, 24.522], [10.412, 7.205, 14.171], [7.798, 8.501, 20.472], [1.034, 7.425, 24.145], [9.936, 1.338, 17.225], [9.784, 6.273, 24.573], [9.787, 10.086, 23.046], [9.787, 1.021, 24.574], [1.034, 5.953, 22.757], [10.24, 5.655, 19.315], [9.681, 4.539, 20.943], [6.39, 2.069, 17.593], [10.015, 3.291, 16.928], [2.787, 3.467, 24.524], [1.036, 2.172, 24.15], [7.662, 4.552, 13.802], [0.706, 3.997, 18.419], [7.492, 8.267, 12.322], [7.804, 0.82, 14.278], [1.765, 10.207, 15.215], [6.697, 4.307, 17.301], [9.684, 9.824, 20.895], [2.74, 4.774, 17.825], [1.623, 6.442, 14.569], [2.446, 3.757, 14.138], [4.723, 0.203, 18.603], [3.736, 6.792, 15.066], [0.21, 8.42, 12.669], [1.278, 10.297, 19.336], [4.59, 10.194, 12.678], [3.797, 3.365, 16.075]]}, "structure_after_r2SCAN": {"cell_angstrom": [10.5, 10.5, 30.0], "elements": "O Si Si O O Si Si O O Si O O Si O O O O O Si O O O O O O O O O Si O O Si O O O Si Si O O O Si O O O Si O O Si O O Si Si Si O Si O O O O Si O O Si Si Si O Si Si O O O O Hf Hf O Hf Hf O O O Hf Hf O O O O O O O O O O Hf O O O Hf Hf Hf O O O O O O Hf O Hf O O O O O O O O O Hf Hf Hf O O O Hf O O O Hf O O Hf Hf Hf O O Hf O O Hf O O Hf O Hf Pb O Pb Pb Pb Pb O Pb O Pb O Pb O O O O", "tags": "1000101111101001001100001010101011101111000010000101110001101010001001101211121122121222121222211212211122211212112222212111111212112122221111221111111111111111", "positions_angstrom": [[10.137, 10.416, 10.244], [2.773, 7.508, 6.308], [5.548, 6.995, 7.112], [3.584, 1.217, 8.053], [2.114, 1.45, 10.235], [3.217, 6.475, 8.818], [0.092, 4.896, 10.76], [5.371, 0.929, 14.783], [4.095, 10.237, 10.015], [4.139, 9.264, 11.291], [8.451, 2.54, 9.327], [2.497, 7.604, 7.907], [5.103, 10.013, 14.031], [8.548, 8.969, 6.15], [0.393, 4.509, 6.886], [1.927, 8.515, 16.664], [6.854, 7.806, 7.624], [10.115, 5.268, 9.249], [3.595, 1.236, 9.645], [2.186, 1.911, 12.832], [9.142, 8.653, 8.72], [6.147, 5.694, 6.35], [2.276, 0.732, 5.92], [8.913, 0.657, 7.687], [1.169, 3.717, 10.998], [10.33, 0.14, 5.543], [10.311, 1.643, 11.786], [8.212, 4.478, 7.594], [1.314, 2.122, 11.49], [4.796, 1.503, 5.77], [9.159, 4.328, 11.382], [2.027, 4.667, 6.84], [2.882, 6.685, 10.421], [8.66, 10.152, 12.561], [4.592, 2.442, 10.135], [0.05, 9.358, 9.14], [5.357, 3.828, 9.817], [3.751, 9.313, 14.57], [5.027, 7.893, 10.983], [0.648, 6.211, 11.561], [6.69, 4.342, 7.051], [7.545, 0.778, 5.426], [4.416, 7.71, 6.156], [2.776, 3.269, 6.43], [9.019, 0.636, 11.288], [5.593, 3.934, 8.193], [2.401, 5.958, 5.872], [9.656, 5.201, 7.702], [9.346, 6.672, 7.091], [7.969, 2.0, 11.862], [8.824, 0.057, 6.155], [4.294, 6.438, 11.354], [0.344, 8.118, 16.67], [0.909, 8.207, 9.854], [1.202, 10.078, 6.248], [2.55, 5.073, 8.328], [4.798, 6.534, 8.472], [10.224, 8.659, 15.245], [4.619, 5.069, 10.536], [6.364, 1.635, 6.184], [6.757, 3.977, 10.609], [6.475, 1.238, 7.766], [8.134, 3.174, 10.784], [3.366, 1.736, 6.537], [7.773, 1.135, 8.749], [0.888, 9.844, 7.838], [1.35, 7.8, 11.329], [8.456, 7.984, 7.416], [6.737, 3.186, 5.938], [2.691, 8.711, 11.778], [7.701, 0.276, 10.108], [1.851, 8.677, 5.654], [3.048, 9.775, 17.915], [4.545, 2.323, 23.59], [6.254, 7.54, 19.888], [8.056, 3.613, 19.904], [0.796, 8.665, 19.871], [2.794, 1.175, 24.014], [1.363, 6.873, 19.182], [3.984, 3.174, 18.21], [2.792, 10.241, 22.487], [6.298, 10.239, 22.485], [8.634, 6.539, 13.552], [4.545, 3.576, 22.008], [9.404, 7.392, 19.855], [6.297, 8.866, 23.955], [9.795, 8.865, 23.966], [8.056, 8.828, 22.003], [10.382, 6.558, 16.79], [2.793, 6.427, 24.015], [8.513, 4.541, 18.09], [4.545, 0.852, 22.199], [9.792, 4.985, 22.491], [8.044, 6.104, 22.195], [6.296, 1.174, 24.013], [10.183, 8.898, 17.911], [6.574, 0.888, 18.742], [4.544, 7.574, 23.587], [4.465, 1.942, 16.464], [1.037, 8.828, 22.003], [8.047, 3.578, 22.006], [6.476, 10.206, 20.395], [4.35, 6.258, 12.91], [6.227, 2.424, 19.965], [1.044, 0.855, 22.198], [2.791, 4.987, 22.493], [4.543, 6.101, 22.2], [9.824, 0.413, 18.359], [2.832, 0.755, 16.392], [6.296, 3.616, 23.961], [4.16, 8.058, 18.1], [8.047, 0.855, 22.195], [8.625, 1.863, 19.136], [0.93, 3.601, 15.141], [1.044, 3.576, 22.011], [2.79, 8.867, 23.955], [6.295, 6.426, 24.014], [8.047, 2.322, 23.589], [6.295, 4.988, 22.49], [4.736, 3.777, 19.94], [4.546, 8.826, 22.003], [8.43, 3.901, 15.329], [6.52, 9.186, 14.152], [4.297, 7.529, 19.952], [6.382, 4.85, 20.29], [7.926, 9.954, 18.22], [2.865, 9.086, 20.081], [8.046, 7.574, 23.586], [3.659, 5.512, 19.906], [9.79, 3.614, 23.965], [10.49, 7.192, 13.937], [7.837, 8.68, 19.914], [1.041, 7.575, 23.588], [10.006, 1.439, 16.652], [9.792, 6.422, 24.016], [9.795, 10.236, 22.489], [9.794, 1.171, 24.016], [1.042, 6.102, 22.2], [10.206, 5.83, 18.797], [9.691, 4.693, 20.408], [6.452, 2.26, 17.084], [10.103, 3.413, 16.444], [2.794, 3.616, 23.966], [1.044, 2.321, 23.593], [7.525, 4.686, 13.454], [0.704, 4.143, 18.0], [7.508, 8.277, 12.205], [7.918, 0.571, 14.564], [1.674, 10.704, 14.513], [6.752, 4.473, 16.722], [9.71, 9.993, 20.344], [2.708, 4.972, 17.445], [1.735, 6.5, 14.385], [2.643, 4.062, 13.757], [4.756, 0.401, 18.054], [3.738, 7.148, 15.102], [0.382, 8.43, 12.493], [1.31, 10.491, 18.785], [4.886, 10.153, 12.41], [3.994, 3.599, 15.534]]}, "run_times": ["melt and quench of 2 cells with the learned potential PET-MAD, 64 runs (160 atoms): 1,930 to 5,071 s each on 4 vCPUs (AMD EPYC, Intel Xeon).", "r²SCAN relaxation, 128 runs (160 atoms): 90 to 915 s each on 16 vCPUs (AMD EPYC, Intel Xeon).", "HSE06 single point, 4 runs (160 atoms): 415 to 471 s each on 16 vCPUs (AMD EPYC)."]}